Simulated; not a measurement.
{"formula": "In2WO4", "space_group": "P-3m1", "property": "electric field gradients and quadrupole couplings", "method": {"name": "r²SCAN+U (U = 3 eV on W)", "program": "dft", "known_error": "In our tests on 74 crystals, none a known magnet or with a U, 83 quadrupole couplings lay typically 10% from the measured ones, but small ones can be far off, and in four salts with nearly degenerate d orbitals Fe's Mössbauer splittings were mostly 1.6 to 3 times too large."}, "notes": ["The gradients are for atoms at rest. Vzz is the tensor's principal value of largest size. A coupling is the size of eQVzz/h, for the isotope's tabulated quadrupole moment Q (Stone, IAEA, INDC(NDS)-0833, 2021). A site's number counts its element's sites in the structure's order.", "Spin–orbit coupling is left out, which can move the gradients at and beside In and W. In our tests it moved some heavy elements' by next to nothing, and Bi's in Bi₂Se₃ by over half.", "We haven't compared a gradient at W with measurement, so the known error doesn't cover it.", "The remaining notes are on the crystal's structure and ground state.", "In our tests on oxides, the gap in r²SCAN with a U missed measured ones by 0.5 eV on average, and was about as often too wide as too narrow."], "caution": "The crystal's structure or ground state is in some doubt; see the notes after the results.", "values": {"sites": {"In1": {"Vzz_1e21_V_per_m2": -2.87, "asymmetry": 0.0, "Vzz_axis": "along c", "isotope": "115In", "quadrupole_coupling_size_MHz": 53.5, "highest_NQR_line_MHz": 8.92}, "In2": {"Vzz_1e21_V_per_m2": -4.62, "asymmetry": 0.0, "Vzz_axis": "along c", "isotope": "115In", "quadrupole_coupling_size_MHz": 86.3, "highest_NQR_line_MHz": 14.4}, "In3": {"Vzz_1e21_V_per_m2": -18.2, "asymmetry": 0.0, "Vzz_axis": "along c (towards a neighbouring O)", "isotope": "115In", "quadrupole_coupling_size_MHz": 339, "highest_NQR_line_MHz": 56.5}, "W": {"Vzz_1e21_V_per_m2": -0.58, "asymmetry": 0.0}, "O1": {"Vzz_1e21_V_per_m2": 3.87, "asymmetry": 0.0, "isotope": "17O", "quadrupole_coupling_size_MHz": 2.4, "highest_NQR_line_MHz": 0.719}, "O2": {"Vzz_1e21_V_per_m2": 0.68, "asymmetry": 0.08, "isotope": "17O", "quadrupole_coupling_size_MHz": 0.423, "highest_NQR_line_MHz": 0.127}}}, "structure": {"cell": {"a": 6.162, "c": 8.229}, "sites": [["In", "1a", 0, 0, 0], ["In", "1b", 0, 0, 0.5], ["In", "2d", "1/3", "2/3", 0.1839], ["W", "2d", "1/3", "2/3", 0.6731], ["O", "2d", "1/3", "2/3", 0.454], ["O", "6i", 0.1766, 0.8234, 0.7461]], "relaxed_in": "r²SCAN+U (U = 3 eV on W)", "starting_structure": "a guess, made by putting other elements into another crystal's structure, and relaxing or resizing it with learned potentials"}, "ground_state": {"method": "r²SCAN+U", "program": "dft", "energy_above_hull_meV_per_atom": 228, "magnetic_order": "none"}, "notes_on_the_results": {"notes": ["By Löwdin's projections, In1's p orbital along the axis of Vzz holds 0.27 electrons, and the two across it 0.25 each on average; In2's p orbital along the axis of Vzz holds 0.27 electrons, and the two across it 0.21 each on average; In3's p orbital along the axis of Vzz holds 0.38 electrons, and the two across it 0.22 each on average. These counts move charge from anions to cations, so they compare only between sites with like neighbours, and to about 0.03 electron. In our tests an imbalance of under 0.2 electron followed the gradient poorly.", "The remaining notes are on the crystal's structure and ground state.", "The lowest calculated mixture of competing phases rests on the fitted energy of W, with which that metal's compounds are usually off by 0.1 eV for each of its atoms, and seldom by over 0.3. Alloys and other metal-rich compounds of W are left out in r²SCAN+U, and one of them might lower the mixture."]}, "run_times": {"this_property": ["r²SCAN+U single point with electric field gradients (14 atoms, 144 k-points): 14 s on 4 vCPUs (AMD EPYC).", "r²SCAN+U single point (14 atoms, 144 k-points): 18 s on 4 vCPUs (AMD EPYC).", "Together these used 2.1 vCPU-minutes."]}}